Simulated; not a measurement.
{"formula": "Ta2MnCo9", "space_group": "P4/mmm", "property": "electric field gradients and quadrupole couplings", "method": {"name": "r²SCAN", "program": "dft", "known_error": "In our tests on 74 crystals, none a known magnet or with a U, 83 quadrupole couplings lay typically 10% from the measured ones, but small ones can be far off, and in four salts with nearly degenerate d orbitals Fe's Mössbauer splittings were mostly 1.6 to 3 times too large."}, "notes": ["The gradients are for atoms at rest. Vzz is the tensor's principal value of largest size. A coupling is the size of eQVzz/h, for the isotope's tabulated quadrupole moment Q (Stone, IAEA, INDC(NDS)-0833, 2021). A site's number counts its element's sites in the structure's order.", "Spin–orbit coupling is left out, which can move the gradients at and beside Ta. In our tests it moved some heavy elements' by next to nothing, and Bi's in Bi₂Se₃ by over half.", "The gradients are those of the magnetic state, whose order, uneven filling of the orbitals or slight distortion can give a site a gradient or an asymmetry that the structure's symmetry forbids. Where it makes a site's atoms differ, the largest is given. An NQR line leaves out the hyperfine field of that order, which would split it.", "The remaining notes are on the crystal's structure and ground state.", "r²SCAN puts the magnetic metals Cr, Fe and Co too low in energy beside many of their compounds, so one that has been made can seem unstable, most of all where that element is among its competing phases.", "r²SCAN can give a metal moments that are too large, or that the real one lacks, and can choose the wrong order."], "caution": "Some of these results are doubtful; see the notes after them.", "values": {"sites": {"Ta": {"Vzz_1e21_V_per_m2": -2.1, "asymmetry": 0.0, "isotope": "181Ta", "quadrupole_coupling_size_MHz": 161, "highest_NQR_line_MHz": 34.5}, "Mn": {"Vzz_1e21_V_per_m2": 0.67, "asymmetry": 0.0, "isotope": "55Mn", "quadrupole_coupling_size_MHz": 5.33, "highest_NQR_line_MHz": 1.6}, "Co1": {"Vzz_1e21_V_per_m2": 4.53, "asymmetry": 0.0, "Vzz_axis": "along c", "isotope": "59Co", "quadrupole_coupling_size_MHz": 46.0, "highest_NQR_line_MHz": 9.86}, "Co2": {"Vzz_1e21_V_per_m2": 0.88, "asymmetry": 0.54, "Vzz_axis": "at right angles to c", "isotope": "59Co", "quadrupole_coupling_size_MHz": 8.93, "highest_NQR_line_MHz": 1.86}, "Co3": {"Vzz_1e21_V_per_m2": -2.66, "asymmetry": 0.0, "Vzz_axis": "along c", "isotope": "59Co", "quadrupole_coupling_size_MHz": 27.0, "highest_NQR_line_MHz": 5.78}, "Co4": {"Vzz_1e21_V_per_m2": 3.8, "asymmetry": 0.67, "Vzz_axis": "at right angles to c", "isotope": "59Co", "quadrupole_coupling_size_MHz": 38.6, "highest_NQR_line_MHz": 7.88}}}, "structure": {"cell": {"a": 3.593, "c": 11.035}, "sites": [["Ta", "2g", 0, 0, 0.3372], ["Mn", "1a", 0, 0, 0], ["Co", "1c", 0.5, 0.5, 0], ["Co", "2e", 0, 0.5, 0.5], ["Co", "2h", 0.5, 0.5, 0.3351], ["Co", "4i", 0, 0.5, 0.1632]], "relaxed_in": "r²SCAN", "starting_structure": "a calculated one from the Alexandria database"}, "ground_state": {"method": "r²SCAN", "program": "dft", "energy_above_hull_meV_per_atom": 110, "magnetic_order": "ferromagnetic"}, "notes_on_the_results": {"notes": ["By Löwdin's projections, Co1's d orbitals hold 7.78 electrons, and dxy + dx²−y² − (dxz + dyz)/2 − dz² is +0.19, with z along the axis of Vzz; Co3's d orbitals hold 7.90 electrons, and dxy + dx²−y² − (dxz + dyz)/2 − dz² is −0.04, with z along the axis of Vzz; Co4's d orbitals hold 7.78 electrons, and dxy + dx²−y² − (dxz + dyz)/2 − dz² is +0.16, with z along the axis of Vzz. These counts move charge from anions to cations, so they compare only between sites with like neighbours, and to about 0.03 electron. A positive imbalance makes Vzz more positive, but uneven p orbitals, which aren't counted, often outweigh it.", "At Ta and Mn, a coarser mesh of k-points may change the gradient by up to a quarter, or by 0.04 × 10²¹ V/m² where it is small."]}, "run_times": {"this_property": ["r²SCAN single point with electric field gradients, 2 runs (12 atoms, spin-polarised): 54 s (588 k-points) and 2.3 min (1,296 k-points) on 16 vCPUs (Intel Xeon).", "r²SCAN single point (12 atoms, 784 k-points, spin-polarised): 56 s on 16 vCPUs (Intel Xeon).", "Together these used 66 vCPU-minutes."]}}